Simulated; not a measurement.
{"formula": "SrCuTeF", "space_group": "P4/nmm", "property": "point defect", "of": {"defect": "Te on F's site"}, "method": {"name": "r²SCAN supercell at one k-point, searched from several starting structures in PBEsol, corrected for its size, and set against HSE06's band edges", "program": "VASP 6.6.1, with our DFT code for the band edges and the permittivity, and pydefect 0.10.1 for the correction", "known_error": "This sort of defect wasn't checked systematically, but donors' levels deeper than 0.1 eV were 0.4 eV from measured ones on average, and anion vacancies' 0.6 eV; formation energies were 0.5 eV off for Schottky and Frenkel pairs, nearly all in halides, and a like calculation of neutral oxygen vacancies was 0.8 eV off."}, "notes": ["Charges from +1 to −1 were calculated, in a supercell of 48 atoms whose images lie 9.5 Å apart. There, at one mean-value k-point, away from Γ, VASP relaxed nine defect structures with PBEsol, and then, with r²SCAN, the best at each charge that the defect held. A relaxation stops, often at its first step in the second functional, once it is predicted to gain under 4 meV more in the first or 8 meV in the second, and that gain is counted. One that runs out of steps may have up to 50 meV left. The size correction (after Kumagai and Oba) uses a static permittivity of 12.1 to 13.1 by axis.", "F₂ is taken as no richer than at 1000 K and 1 bar, and all else is at 0 K.", "The remaining notes are on the crystal's structure and ground state.", "r²SCAN puts Cu's and Ag's filled d levels too high, so such a compound's gap is typically 0.6 to 1.1 eV too narrow, and can close.", "With spin–orbit coupling a gap in r²SCAN is usually too narrow, so it needn't be nearer the real one than the gap without."], "caution": "Some of these results are doubtful; see the notes after them.", "values": {"host_band_gap_eV": 2.54, "stable_charges": [0, -1], "transition_levels": [{"charges": "0/-1", "above_valence_band_eV": 0.2, "below_conduction_band_eV": 2.34}], "formation_energy_with_fermi_level_at_valence_band_top_eV": {"0": 4.12, "-1": 4.33}, "formation_energy_with_fermi_level_in_mid_gap_eV": 3.05, "growth_for_these_energies": {"favours_the_defect": "most", "chemical_potentials_from_elements_at_0_K_eV": {"Te": -0.22, "F": -4.43}, "in_equilibrium_with": ["the phases into which the crystal would decompose, in its place", "elemental Cu", "solid Cu₇Te₄ from OQMD", "solid SrF₂ from the Materials Project", "solid SrTe from the Materials Project"]}, "unpaired_electrons": {"0": 1, "-1": 0}}, "structure": {"origin_choice": 2, "cell": {"a": 4.24, "c": 9.206}, "sites": [["Sr", "2c", 0.25, 0.25, 0.3542], ["Cu", "2a", 0.75, 0.25, 0], ["Te", "2c", 0.25, 0.25, 0.8262], ["F", "2b", 0.75, 0.25, 0.5]], "relaxed_in": "r²SCAN", "starting_structure": "a calculated one from the Materials Project"}, "ground_state": {"method": "r²SCAN", "program": "our DFT code", "energy_above_hull_meV_per_atom": 11, "magnetic_order": "none"}, "notes_on_the_results": {"notes": ["Aligned by the mean electrostatic potential, HSE06's valence-band top lies 0.51 eV below r²SCAN's, and its conduction-band bottom 0.20 eV above r²SCAN's, whose gap is 1.84 eV with the supercell's settings. These values leave out spin–orbit coupling, which narrows the ground state's gap by 0.15 eV. Unless it is said below, a deep level stays put while those edges move, so its depth changes by that edge's shift.", "At a charge of 0 the hole has a wide orbital made of the band's own states, so that hole's energy is counted from the valence-band top, and moves with it from r²SCAN to HSE06.", "At a charge of −1, it has 4 Sr at 2.94 to 2.97 Å, 4 F at 3.18 to 3.40 Å and 1 Te at 3.53 Å, where F had 4 Sr at 2.51 Å, 4 F at 3.00 Å and 1 Te at 3.68 Å. At a charge of 0, with one unpaired electron and 35% of the atoms' spin on two Te, it has 4 Sr at 2.93 to 3.04 Å, 4 F at 3.09 to 3.56 Å and 2 Te at 3.41 to 3.44 Å, where F had 4 Sr at 2.51 Å and 4 F at 3.00 Å, and lies 0.5 Å off the site, and one F atom has moved 0.9 Å away from the defect's site.", "These energies put the crystal 11 meV per atom above its competing phases of other formulas, which is within the functional's error, so it is taken as level with them, which narrows the chemical potentials' range or fixes them.", "The following capture's numbers are only for information, and aren't settled, since a carrier has a wide orbital, which so small a cell confines. At a charge of 0 the defect can capture an electron from the conduction-band bottom, which frees 2.34 eV. The atoms then move, by 11.3 amu^½ Å in mass-weighted distance, and give 0.28 eV to phonons, so the emission peaks at 2.06 eV. Of that relaxation, 0.12 eV is the correction for the cell's size, mostly for the ions' polarisation beyond it. The motion and its forces are only those within the cell. By the forces that set off that motion, the phonons' mean energy is 14 meV, and so the Huang–Rhys factor is 19. That makes the band 0.15 eV wide at half its height in the cold, and 0.29 eV at 300 K. The two states' parabolas cross 3.8 eV up, which is the classical barrier to capture without light. Any error in HSE06's gap passes into these energies.", "With the Fermi level at the valence-band top, the formation energy is 4.25 eV at a charge of +1. By these runs that charge is never stable, and in a larger cell the defect may not keep it.", "Only the nearest neighbours are listed, so longer bonds may be left out. HSE06 often makes so wide a gap too narrow, by a few tenths of an eV or, in the widest, by over 2 eV, so levels may lie further from one edge or both than is given, and one just inside the true gap may be missed. The edges' error also passes into the formation energies of charged states, and of those with a shallow or localised carrier."]}, "run_times": {"this_property": ["Our DFT code, r²SCAN single point (8 atoms, 64 k-points): 6 s on 4 vCPUs (AMD EPYC).", "Our DFT code, HSE06 single point (8 atoms, 64 k-points): 17 s on 16 vCPUs (AMD EPYC).", "Our DFT code, r²SCAN single point with band energies (8 atoms, 128 k-points, bands at 4 k-points): 9 s on 4 vCPUs (AMD EPYC).", "Our DFT code, r²SCAN DFPT Γ-point phonons, permittivity and Born charges with their ground state (8 atoms, 100 k-points, further k-points of its own for the field's response): 28 s on 16 vCPUs (AMD EPYC).", "pydefect, finite-size charge corrections, 10 runs: 2 to 3 s each on 4 vCPUs (AMD EPYC), summing to 26 s.", "Its runs, timed or not, include those on the perfect crystal, and any on an element, but not those behind its hull of competing phases."]}}